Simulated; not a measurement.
{"formula": "CoS6F2", "space_group": "P-1", "property": "relaxed structure and formation energy", "method": {"name": "r²SCAN+rVV10", "program": "dft", "known_error": "On crystals of molecules or chains in our tests, it missed measured formation enthalpies by 0.07 eV per atom and volumes by 3% on average. Its competing phases and elements may have used any of our builds. Put on one zero, their energies agreed within 0.13 meV per atom in nine of ten, but about one magnetic run in fifty ended in another state."}, "notes": ["The hull is built from a list of measured and predicted phases of these elements, in the same method. Most of those were relaxed by a learned potential and then loosely by DFT, which in a few left the potential's cell as it was.", "In our tests the cohesive energies of 22 transition metals missed by 0.4 eV per atom on average, and a compound carries its elements' errors in proportion.", "A label such as S1 counts that element's sites, in the structure's order.", "Our list of phases has no other structure of this formula, so none was compared.", "Its gap is called direct or indirect in the zone of the magnetic cell, which is twice as large as the crystal's primitive cell and folds its bands.", "Without a U, the gap in r²SCAN+rVV10 of a compound with moments on an open d shell can be several times too narrow.", "r²SCAN+rVV10 can choose the wrong magnetic order, or give one to a crystal that really has none."], "values": {"formation_energy_eV_per_atom": -0.554, "energy_above_hull_meV_per_atom": 199, "cohesive_energy_eV_per_atom": 3.36, "band_gap_eV": 1.29, "gap_is_direct": false, "least_direct_gap_eV": 1.34, "density_g_per_cm3": 2.98, "volume_Å3_per_atom": 17.9, "magnetic_order": "antiferromagnetic", "kind_of_order_is_decided_in_this_method": true, "net_moment_μB_per_formula_unit": 0.0, "dimensions_of_bonding": 1, "is_polar": false, "nearest_neighbours_Å": {"Co–F": 1.92, "S–S": 2.05}, "neighbours": {"Co": "4 F (2 at 1.92 and 2 at 2.45 Å, the nearest two 180° apart) and 2 S at 2.47 Å", "S1": "2 S at 2.05 and 2.10 Å (102° apart)", "S2": "2 S at 2.08 and 2.10 Å (103° apart) and 1 Co at 2.47 Å", "S3": "2 S at 2.05 and 2.08 Å (102° apart)", "F": "2 Co at 1.92 and 2.45 Å (111° apart)"}, "shortest_distances_of_other_pairs_Å": {"Co–Co": 3.6}, "lowest_mixture_of_other_formulas": [{"formula": "S", "share_of_atoms": 0.667}, {"formula": "CoF2", "space_group": "P4_2/mnm", "share_of_atoms": 0.333, "formation_energy_eV_per_atom": -2.26, "structure_is_from": "the Materials Project"}], "energy_above_that_mixture_meV_per_atom": 199}, "structure": {"cell": {"a": 3.601, "b": 6.89, "c": 6.711, "alpha": 76.96, "beta": 84.27, "gamma": 85}, "sites": [["Co", "1a", 0, 0, 0], ["S", "2i", -0.0569, 0.4287, 0.2415], ["S", "2i", 0.1494, 0.6975, 0.2652], ["S", "2i", 0.1692, 0.2311, 0.4815], ["F", "2i", 0.4511, 0.9333, 0.8449]], "relaxed_in": "r²SCAN+rVV10", "before_relaxation": {"source": "a calculated one from the Alexandria database", "space_group": "P-1", "cell": {"a": 4.14, "b": 7.154, "c": 7.302, "alpha": 71.76, "beta": 77.94, "gamma": 81.65}, "sites": [["Co", "1a", 0, 0, 0], ["S", "2i", 0.009, 0.4596, 0.2508], ["S", "2i", 0.158, 0.7132, 0.2835], ["S", "2i", 0.1817, 0.2402, 0.4755], ["F", "2i", 0.3746, 0.9212, 0.8468]]}}, "notes_on_the_results": {"notes": ["DFT reaches this structure both by itself and after a learned potential has taken the relaxation's first steps. No distortion of lower symmetry was looked for, except any that an order of spins or orbitals brings, so the crystal may be unstable against one.", "Through its 2 S and 4 F, Co shares edges with 2 Co.", "The strongest bonds, judged by their lengths, form chains, and the shortest contact between those is Co–F at 2.45 Å.", "The formation energy is relative to ferromagnetic fcc Co (lower in r²SCAN+rVV10 than its usual form), orthorhombic S₈ and F₂ molecules."]}, "run_times": {"relaxation_and_ground_state": ["The learned potential PET-OMat, first guess at the structure, which DFT may not use (9 atoms): 17 s on 4 vCPUs (AMD EPYC).", "r²SCAN+rVV10 single point, 4 runs (9 atoms): from 7 s (64 k-points, light settings) to 22 s (45 k-points, spin-polarised) on 4 vCPUs (AMD EPYC), summing to 67 s.", "r²SCAN+rVV10 single point, 14 runs (spin-polarised, light settings): from 6 s (18 atoms, 32 k-points) to 25 s (18 atoms, 120 k-points) on 16 vCPUs (AMD EPYC), summing to 3.3 min.", "r²SCAN+rVV10 relaxation, 7 runs (spin-polarised): from 7 s (9 atoms, 48 k-points, 2 steps) to 39 s (18 atoms, 135 k-points, 6 steps) on 16 vCPUs (AMD EPYC), summing to 2.5 min.", "r²SCAN+rVV10 single point with band energies, 3 runs (18 atoms, 135 k-points, spin-polarised): from 25 s (bands at 30 k-points) to 42 s (bands at 126 k-points) on 16 vCPUs (AMD EPYC), summing to 99 s.", "Together these used 2.1 vCPU-hours."]}}